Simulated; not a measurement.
{"reaction": "Zn(acac)2(py) → Zn(acac)2 + pyridine", "what": "Loss of py from bis(acetylacetonato)(pyridine)zinc as a neutral molecule, in the gas", "ligands": {"acac": "acetylacetonato", "py": "pyridine"}, "about": "Each species is calculated as one uncharged molecule in vacuum, in its lowest form found, whatever its form in a real solid, liquid or vapour. Molecules are chosen to fill series, and some have never been made.", "series": ["Loss of L from Zn(acac)2L as a neutral molecule, in the gas", "Loss of py from Zn(py)Z2 as a neutral molecule, in the gas"], "method": {"program": "The DFT code, in Gaussian basis sets, with all electrons and scalar relativity (X2C).", "structures": "Shapes, conformers and spins were searched with the learned potential OrbMol-v2. The lowest few of each spin were then relaxed in PBE0-D3(BJ), which also gave the harmonic vibrations. That used x2c-TZVPPall on C and H, and the energies' basis on other atoms.", "energies": "Single points on those structures, each with a search for lower electronic states, in x2c-TZVPPall (quadruple zeta from K on) with added diffuse functions, and with no counterpoise correction. Open shells are unrestricted, and so is a singlet where that lowers it. Each species has the spin that is lowest in ωB97M-V, which is the main method. ωB97M(2) is a double hybrid.", "thermal_terms": "An ideal gas at 1 bar, of rigid rotors with PBE0-D3(BJ)'s unscaled harmonic vibrations. The entropy of modes under about 100 cm⁻¹ is damped by Grimme's formula. Only one conformer counts, so entropies and free energies of floppy molecules are rough. All the methods share these terms, and the spin–orbit shift.", "charges_and_bond_orders": "Intrinsic charges and spin populations come from the DFT code's own form of intrinsic atomic orbitals, and bond orders are Wiberg–Mayer indices in similar orbitals.", "spin_orbit_coupling": "Only degenerate radicals' first-order lowering is counted, from their PBE0 orbitals, or for a free atom from the DFT code's built-in PBE atom."}, "check_against_measurements": "This reaction counts as unchecked, as the check had too few cases like it. On 25 measured binding enthalpies of neutral ligands (mostly CO on transition metals, and amines and ethers on group 13), ωB97M-V is off by a mean of 13 kJ/mol (12%), and misses the marks that were set beforehand.", "check_of_the_search": "Of 139 random reactions that were searched again, with 2.5 times the effort and other random starts, 0 of 263 species and 2 of 32 saddles came out over 4 kJ/mol lower. The largest fall in a barrier was 41 kJ/mol (13%). The reaction enthalpies moved by a mean of 0.1 kJ/mol (0.04%). That leaves out 1 whose repeat hadn't ended.", "products_less_reactants": {"enthalpy_at_298_K_kJ_per_mol": {"ωB97M-V": 45.3, "PBE0-D3(BJ)": 41.5, "r²SCAN-D4": 45.4, "ωB97M(2)": 46.4}, "agreement": "The 4 values agree on its sign. They span 5 kJ/mol, or 11% of ωB97M-V's.", "its_parts_kJ_per_mol": {"ωB97M-V electronic energy": 51.2, "spin–orbit shift": 0.0, "PBE0-D3(BJ) zero-point energy": -3.5, "heating to 298 K": -2.4}, "PBE0-D3(BJ)_entropy_at_298_K_J_per_mol_K": 154, "ωB97M-V_Gibbs_energy_at_1_bar_kJ_per_mol": {"298 K": -1, "500 K": -34, "700 K": -68}, "D3(BJ)_dispersion's_part_of_PBE0's_value_kJ_per_mol": 18.4}, "the_broken_bond_in_PBE0-D3(BJ)": {"ligand": "py", "distances_Å": {"Zn–N": 2.11}, "bond_order": 0.19, "relaxed_force_constant_N_per_m": 73, "ligand's_intrinsic_charge_e": 0.07, "ligand's_Bader_charge_e": 0.11, "electronic_energy_to_part_the_unrelaxed_fragments_kJ_per_mol": 120, "their_relaxation_afterwards_kJ_per_mol": {"the rest": -71, "the ligand": -1}}, "ceilings_on_the_rate": {"method": "A rough ceiling, as no path was searched: the equilibrium constant, times the rate at which the two products would rejoin if every collision of hard spheres 5 Å across did so, and at most kT/h. A barrier to rejoining, a change of spin or the need to line up makes the real rate lower, perhaps by powers of ten. It's the forward rate alone, in the high-pressure limit, so a small molecule at a reactor's pressure can be far slower, and a surface far faster. The rates aren't checked against measurements, and an error of 10 kJ/mol changes one 8-fold at 300 °C. The methods share their entropies, whose error can be tenfold too, and isn't in the spread.", "200 °C": {"log10_of_the_rate_per_s": {"ωB97M-V": 13.0, "PBE0-D3(BJ)": 13.0, "r²SCAN-D4": 13.0, "ωB97M(2)": 12.9}, "spread_across_methods_in_powers_of_ten": 0.1, "at the cap that kT/h sets": ["PBE0-D3(BJ)"], "in_ωB97M-V": {"set_by": "the products' parting", "ΔH_kJ_per_mol": 42, "log10_of_the_prefactor_of_exp(−ΔH/RT)_per_s": 17.7}}, "300 °C": "In every method it's at the cap that kT/h sets, 10^13.1 per s, so the energies don't limit it.", "400 °C": "In every method it's at the cap that kT/h sets, 10^13.1 per s, so the energies don't limit it."}, "species": [{"species": "Zn(acac)2(py)", "name": "bis(acetylacetonato)(pyridine)zinc", "formula": "C15H19NO4Zn", "spin": "singlet", "starts_relaxed": {"by the learned potential": 48, "by DFT, until clearly higher": 4}, "in_PBE0-D3(BJ)": {"bonds_to_the_centre": [{"ligand": "acac", "count": 2, "binds": "by 2 of its 2 possible donor atoms", "distances_Å": {"Zn–O": [1.979, 2.06]}, "sum_of_those_bonds'_orders": 0.35, "ligand's_intrinsic_charge_e": -0.79}, {"ligand": "py", "count": 1, "distances_Å": {"Zn–N": 2.11}, "bond_order": 0.19, "relaxed_force_constant_N_per_m": 73, "ligand's_intrinsic_charge_e": 0.07}], "angles_degrees": {"N–Zn–O": [90, 118], "O–Zn–O": [90, 91, 123, 179]}, "centre's_charge_e": {"intrinsic": 1.52, "Bader": 1.39}, "dipole_moment_D": 3.93, "highest_filled_level_eV": -6.06, "orbital_gap_eV": 4.53, "zero_point_energy_kJ_per_mol": 830.3, "entropy_at_298_K_J_per_mol_K": 683, "strongest_harmonic_infrared_bands_[cm⁻¹,km/mol]": [[1459, 197], [1535, 351], [1573, 871], [1661, 947], [1680, 340]], "atoms_Å": "Zn 0.000 0.000 0.000; C -4.161 -0.753 0.553; C -2.723 -0.510 0.916; O -1.921 -0.474 -0.057; C -2.390 -0.347 2.265; C -1.092 -0.153 2.755; C -0.897 -0.011 4.240; O -0.046 -0.092 2.057; H -4.234 -1.693 0.003; H -4.495 0.038 -0.121; H -4.815 -0.789 1.422; H -3.195 -0.387 2.985; H -0.417 0.949 4.442; H -0.216 -0.790 4.589; H -1.830 -0.074 4.797; C 0.018 0.968 -4.224; C 0.205 1.122 -2.740; O 0.060 0.074 -2.058; C 0.526 2.388 -2.232; C 0.746 2.679 -0.882; C 1.124 4.083 -0.499; O 0.658 1.864 0.078; H 0.156 1.902 -4.766; H -0.985 0.582 -4.415; H 0.725 0.225 -4.600; H 0.625 3.199 -2.939; H 2.078 4.061 0.032; H 1.202 4.747 -1.357; H 0.379 4.473 0.198; C 1.709 -2.195 -1.163; C 2.630 -3.224 -1.221; C 3.283 -3.602 -0.060; C 2.987 -2.938 1.118; C 2.046 -1.924 1.094; N 1.421 -1.559 -0.026; H 1.175 -1.845 -2.038; H 2.829 -3.715 -2.165; H 4.012 -4.403 -0.073; H 3.472 -3.198 2.049; H 1.762 -1.377 1.984"}}, {"species": "Zn(acac)2", "name": "bis(acetylacetonato)zinc", "formula": "C10H14O4Zn", "spin": "singlet", "starts_relaxed": {"by the learned potential": 32, "by DFT, until clearly higher": 1}, "in_PBE0-D3(BJ)": {"bonds_to_the_centre": [{"ligand": "acac", "count": 2, "binds": "by 2 of its 2 possible donor atoms", "distances_Å": {"Zn–O": [1.937, 1.938]}, "sum_of_those_bonds'_orders": 0.42, "ligand's_intrinsic_charge_e": -0.77}], "angles_degrees": {"O–Zn–O": [97, 116]}, "centre's_charge_e": {"intrinsic": 1.53, "Bader": 1.39}, "dipole_moment_D": 0.0, "highest_filled_level_eV": -6.66, "orbital_gap_eV": 5.4, "zero_point_energy_kJ_per_mol": 592.5, "entropy_at_298_K_J_per_mol_K": 556, "strongest_harmonic_infrared_bands_[cm⁻¹,km/mol]": [[1449, 467], [1474, 150], [1509, 410], [1575, 941], [1645, 1249]], "atoms_Å": "Zn 0.000 0.000 0.000; C -3.290 -1.869 1.816; C -2.188 -0.886 1.556; O -1.479 -1.131 0.536; C -2.027 0.196 2.430; C -1.056 1.200 2.333; C -1.033 2.287 3.365; O -0.166 1.290 1.436; H -2.858 -2.865 1.930; H -3.947 -1.903 0.944; H -3.874 -1.622 2.700; H -2.718 0.263 3.258; H -1.147 3.251 2.867; H -1.812 2.171 4.115; H -0.056 2.292 3.852; C 3.704 -1.571 -1.196; C 2.396 -0.840 -1.245; O 1.721 -0.873 -0.173; C 2.026 -0.195 -2.431; C 0.846 0.528 -2.646; C 0.616 1.155 -3.988; O -0.078 0.715 -1.800; H 4.316 -1.150 -0.395; H 3.518 -2.616 -0.940; H 4.250 -1.519 -2.135; H 2.716 -0.262 -3.259; H 0.484 2.231 -3.859; H 1.431 0.969 -4.685; H -0.316 0.767 -4.406"}}, {"species": "pyridine", "name": "pyridine", "formula": "C5H5N", "smiles": "c1ccncc1", "spin": "singlet"}], "run_times": ["search over shapes, conformers and spins, with the learned potential OrbMol-v2, 3 runs (11 to 40 atoms): 12 to 678 s each on 4 vCPUs (AMD EPYC).", "PBE0-D3(BJ) relaxations and vibrations, in the DFT code, 2 runs (29 to 40 atoms): 352 to 1,473 s each on 16 vCPUs (AMD EPYC).", "single points in four functionals, with PBE0's charges and bond orders, in the DFT code, 2 runs (29 to 40 atoms): 192 to 376 s each on 16 vCPUs (AMD EPYC).", "PBE0-D3(BJ) relaxations and vibrations, in the DFT code (11 atoms): 23 s on 4 vCPUs (AMD EPYC).", "single points in four functionals, with PBE0's charges and bond orders, in the DFT code (11 atoms): 44 s on 4 vCPUs (AMD EPYC).", "PBE0-D3(BJ) single points of the two unrelaxed fragments, in the DFT code (29 atoms): 28 s on 16 vCPUs (AMD EPYC)."]}